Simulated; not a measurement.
{"formula": "ZnO2", "space_group": "Pa-3", "property": "band gap", "method": {"name": "HSE06, without phonons or spin–orbit coupling, but for the values that name the coupling", "program": "dft"}, "notes": ["HSE06's band edges were sought on its k-mesh, at points where the ground state's bands lie at or near their edges, and where its own levels pointed to a narrower gap. So a place that symmetry doesn't fix is usually taken from those bands, and is only rough.", "Coordinates of k are in the reciprocal axes of the conventional cell."], "caution": "The crystal's structure or ground state is in some doubt; see the notes after the results.", "structure": {"cell": {"a": 4.873}, "sites": [["Zn", "4a", 0, 0, 0], ["O", "8c", 0.4122, 0.4122, 0.4122]], "relaxed_in": "r²SCAN", "starting_structure": "a calculated one from the Materials Project"}, "values": {"band_gap_eV": 4.47, "gap_type": "indirect", "valence_top_at": "Γ", "conduction_bottom_at": "near k = (0.2, 0.2, 0.2)", "least_direct_gap_eV": 4.61, "least_direct_gap_at": "near k = (0.28, 0, 0)", "band_gap_with_spin_orbit_eV": 4.47}, "measured": ["Measured on ZnO2 (Pa-3): band gap 4.6 eV (nanostructure, optical absorption).", "Measured on ZnO2 (Pa-3): band gap 4.5 eV (nanostructure, optical measurement)."], "ground_state": {"method": "r²SCAN", "program": "dft", "energy_above_hull_meV_per_atom": 213, "band_gap_eV": 2.88, "magnetic_order": "none"}, "notes_on_the_results": {"notes": ["Spin–orbit coupling doesn't change the gap in r²SCAN on this structure, and so is taken not to change HSE06's.", "The remaining notes are on the crystal's structure and ground state.", "Learned potentials relaxed some other structures of this formula and put them higher, and DFT didn't calculate them, so one may still be lower."], "on_the_method": {"known_error": "In our tests on crystals other than halides to which it gave 4 to 6 eV, HSE06 missed 14 measured band gaps by 0.4 eV on average, nearly always too narrow, and 28 edges of absorption by as much, either way."}}, "run_times": {"this_property": ["HSE06 single point with band energies, 2 runs (12 atoms, 5×5×5 k-mesh): 24 s (bands at 1 k-point) and 30 s (bands at 2 k-points) on 16 vCPUs (AMD EPYC).", "r²SCAN+SOC single point with band energies (12 atoms, 5×5×5 k-mesh, with a search for the band edges): 48 s on 16 vCPUs (Intel Xeon).", "Together these used 27 vCPU-minutes.", "Of these, the runs added for a study of the band edges with spin–orbit coupling used 13 vCPU-minutes."]}}